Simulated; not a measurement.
{"formula": "ScSbTe3", "space_group": "Pnma", "property": "point defect", "of": {"defect": "N on Te's site", "site": ["Te", "4c", 0.4944, 0.25, 0.6212]}, "method": {"name": "r²SCAN+rVV10 supercell at one k-point, searched from several starting structures in PBEsol, corrected for its size, and set against HSE06's band edges", "program": "VASP 6.6.1, with our DFT code for the band edges and the permittivity, and pydefect 0.10.1 for the correction", "known_error": "Twenty-four acceptors' levels were 0.26 eV from measured ones on average, and mostly too deep; formation energies were 0.5 eV off for Schottky and Frenkel pairs, nearly all in halides, and a like calculation of neutral oxygen vacancies was 0.8 eV off."}, "notes": ["N₂ is taken as no richer than at 1000 K and 1 bar, and all else is at 0 K.", "Only the nearest neighbours are listed, so longer bonds may be left out.", "The remaining notes are on the crystal's structure and ground state.", "Without spin–orbit coupling, a narrow gap in r²SCAN+rVV10 of a compound of Sb, Te, Hg or Tl can be too wide as well as too narrow.", "With spin–orbit coupling a gap in r²SCAN+rVV10 is usually too narrow, so it needn't be nearer the real one than the gap without."], "caution": "Some of these results are doubtful; see the notes after them.", "values": {"host_band_gap_eV": 1.15, "stable_charges": [0, -1], "transition_levels": [{"charges": "0/-1", "above_valence_band_eV": 0.01, "below_conduction_band_eV": 1.14, "kind": "shallow acceptor"}], "formation_energy_with_fermi_level_at_valence_band_top_eV": {"0": 1.72, "-1": 1.73}, "formation_energy_with_fermi_level_in_mid_gap_eV": 1.16, "growth_for_these_energies": {"favours_the_defect": "most", "chemical_potentials_from_elements_at_0_K_eV": {"N": -1.03, "Te": -0.08}, "in_equilibrium_with": ["the phases into which the crystal would decompose, in its place", "N₂ gas at 1000 K and 1 bar", "solid Sc₂Te₃ from the Materials Project", "solid ScN from the Materials Project"]}}, "structure": {"cell": {"a": 10.54, "b": 4.187, "c": 14.708}, "sites": [["Sc", "4c", 0.1518, 0.25, 0.0357], ["Sb", "4c", 0.047, 0.25, 0.6447], ["Te", "4c", 0.1666, 0.25, 0.4688], ["Te", "4c", 0.2885, 0.25, 0.2102], ["Te", "4c", 0.4944, 0.25, 0.6212]], "relaxed_in": "r²SCAN+rVV10", "starting_structure": "a calculated one from the Alexandria database"}, "ground_state": {"method": "r²SCAN+rVV10", "program": "our DFT code", "energy_above_hull_meV_per_atom": 21, "magnetic_order": "none"}, "notes_on_the_results": {"notes": ["Charges from +1 to −1 were calculated, in a supercell of 60 atoms whose images lie 10.5 Å apart. There, at one mean-value k-point, away from Γ, VASP relaxed twelve defect structures with PBEsol, and then, with r²SCAN+rVV10, the best at each charge that the defect held. A relaxation stops, often at its first step in the second functional, once it is predicted to gain under 4 meV more in the first or 8 meV in the second, and that gain is counted. One that runs out of steps may have up to 50 meV left. The size correction (after Kumagai and Oba) uses a static permittivity of 19 to 35 by axis. Of three sites it is on the one that is lowest at a charge of −1, by 0.83 and 0.86 eV in PBEsol. Its other charges were started only there, and on another site its levels may differ.", "Aligned by the mean electrostatic potential, HSE06's valence-band top lies 0.16 eV below r²SCAN+rVV10's, and its conduction-band bottom 0.17 eV above r²SCAN+rVV10's, whose gap is 0.83 eV with the supercell's settings. These values leave out spin–orbit coupling, which narrows the ground state's gap by 0.16 eV. Unless it is said below, a deep level stays put while those edges move, so its depth changes by that edge's shift.", "The level (0/−1) is shallow: no deeper state of its hole was found by a search that began in PBEsol, and a hydrogen-like model with a calculated band mass of 0.67 free-electron masses binds it by roughly 0.013 eV.", "At a charge of −1, it has 3 Sc at 2.00 Å, where Te had 3 Sc at 2.84 to 2.89 Å, and lies 1.1 Å off the site.", "These energies put the crystal 21 meV per atom above its competing phases of other formulas, which is within the functional's error, so it is taken as level with them, which narrows the chemical potentials' range or fixes them.", "With the Fermi level at the valence-band top, the formation energy is 2.68 eV at a charge of +1. By these runs that charge is never stable, and in a larger cell the defect may not keep it.", "The remaining notes are on the crystal's structure and ground state.", "The ground state's band edges weren't searched for again with spin–orbit coupling, so its gap with that may be too wide."]}, "run_times": {"this_property": ["Our DFT code, r²SCAN single point, 2 runs (20 atoms): 11 s (16 k-points) and 35 s (60 k-points) on 4 vCPUs.", "Our DFT code, r²SCAN single point with band energies, 2 runs (20 atoms, 48 k-points): 9 s (bands at 12 k-points) and 27 s (bands at 75 k-points) on 16 vCPUs (AMD EPYC).", "Our DFT code, r²SCAN single point with band energies (20 atoms, 32 k-points, bands at 4 k-points): 28 s on 4 vCPUs (Intel Xeon 6975P-C).", "Our DFT code, HSE06 single point with band energies (20 atoms, 24 k-points, bands at 5 k-points): 6.2 min on 32 vCPUs (AMD EPYC).", "Our DFT code, r²SCAN DFPT Γ-point phonons, permittivity and Born charges with their ground state (20 atoms, 48 k-points, 180-point k-mesh for the density and further k-points of its own for the field's response): 19 s on one H100 GPU.", "Our DFT code, r²SCAN DFPT Γ-point phonons with their ground state (20 atoms, 144 k-points): 6.0 min on 16 vCPUs (AMD EPYC).", "pydefect, finite-size charge corrections, 11 runs: 2 to 3 s each on 4 vCPUs, summing to 27 s.", "Its runs, timed or not, include those on the perfect crystal, and any on an element, but not those behind its hull of competing phases."]}}